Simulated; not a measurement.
{"formula": "Ba6RhN2I3", "space_group": "C2/m", "property": "Bader charges", "method": {"name": "r²SCAN+rVV10, with Bader's analysis of the density", "program": "our DFT code", "known_error": "In our tests on over 100 crystals, our DFT code's and VASP's mean charges of an element differed by 0.01 e in the median, and by about 0.3 e at most, in perchlorates, where our DFT code's match a calculation with all the electrons."}, "notes": ["A Bader charge is not an oxidation state: in a salt it's usually smaller, and in an alloy it also counts how the atoms share the space.", "Our own script averages the atoms' charges, and gives any maximum of the density on a bond between two like atoms of a non-metal or metalloid to those atoms.", "The values leave out spin–orbit coupling.", "The remaining notes are on the crystal's structure and ground state.", "In our tests on compounds of Rh, Ir, Pd, Pt or Au with oxygen or a halogen, the gap in r²SCAN+rVV10 was typically 30 to 50% narrower than HSE06's, which may itself be too wide."], "values": {"mean_charges_e": {"Ba": 1.27, "Rh": -1.53, "N": -1.84, "I": -0.8}, "mean_basin_volumes_Å3": {"Ba": 28.4, "Rh": 36.1, "N": 22.2, "I": 47.9}}, "structure": {"cell": {"a": 7.427, "b": 12.868, "c": 8.626, "beta": 106.7}, "sites": [["Ba", "4i", 0.296, 0, 0.8233], ["Ba", "8j", 0.237, 0.1778, 0.1786], ["Rh", "2a", 0, 0, 0], ["N", "4g", 0, 0.3329, 0], ["I", "2d", 0, 0.5, 0.5], ["I", "4h", 0, 0.162, 0.5]], "relaxed_in": "r²SCAN+rVV10", "starting_structure": "a calculated one from the Alexandria database"}, "ground_state": {"method": "r²SCAN+rVV10", "program": "our DFT code", "energy_above_hull_meV_per_atom": 0, "magnetic_order": "none"}, "run_times": {"this_property": ["Our DFT code, r²SCAN+rVV10 single point with Bader charges (12 atoms, 100 k-points): 22 s on 16 vCPUs (Intel Xeon)."]}}